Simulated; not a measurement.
{"formula": "ErScS3", "space_group": "Pnma", "property": "band gap under pressure", "method": {"name": "r²SCAN, from cells of slightly less and more volume with the shape and atoms relaxed, at 0 K", "program": "our DFT code", "known_error": "In our tests of r²SCAN on nine mostly stiff crystals without moments, the gap's dE/d ln V was on average 1.0 eV from the measured one and its dE/dP 7 meV per GPa, though a soft crystal's error per GPa can be many times that; none of those tests used our PAW files with 4f in the core."}, "notes": ["With 4f held in the core, the band edges are those of the other electrons, and the real crystal may have a 4f level between them.", "The remaining notes are on the crystal's structure and ground state.", "Er is calculated as trivalent, with its 4f electrons held in the core, so their moment and levels are left out. Its PAW file is pslibrary's, regenerated with an added f projector that was set by agreement with VASP.", "The gap in r²SCAN is usually too narrow, but the 4f levels that are left out, above all Pr's and Tb's, can really lie inside a wide gap, and make the real one narrower still."], "structure": {"cell": {"a": 6.953, "b": 9.512, "c": 6.338}, "sites": [["Er", "4c", 0.101, 0.25, 0.458], ["Sc", "4a", 0, 0, 0], ["S", "4c", 0.4492, 0.25, 0.6483], ["S", "8d", 0.184, 0.5733, 0.676]], "relaxed_in": "r²SCAN", "starting_structure": "a calculated one from the Materials Project"}, "values": {"gap_slope_with_pressure_meV_per_GPa": -30.0, "gap_slope_with_log_volume_eV": 2.38, "least_direct_gap_slope_with_log_volume_eV": 1.07, "hydrostatic_bulk_modulus_GPa": 79.3}, "ground_state": {"method": "r²SCAN", "program": "our DFT code", "energy_above_hull_meV_per_atom": 16, "band_gap_eV": 2.09, "magnetic_order_without_4f_moments": "none"}, "notes_on_the_results": {"notes": ["With 2% less and more volume (steps of 0.02 in ln V), and the shape and atoms relaxed, the pressure changes by +1.65 and −1.52 GPa, which is a bulk modulus of 79.3 GPa. Each 1% of volume changes a by 0.15%, b by 0.48% and c by 0.38%.", "The r²SCAN gap changes by −50 meV when squeezed and by +45 meV when stretched, so dE/d ln V is 2.38 eV and dE/dP is −30.0 meV per GPa.", "The least direct gap changes by −23 meV when squeezed and by +19 meV when stretched, so its dE/d ln V is 1.07 eV and its dE/dP is −13.5 meV per GPa.", "The remaining notes are on the crystal's structure and ground state.", "The crystal's relaxation began in space group Pna2_1 with 20 atoms in the primitive cell, and ended within 0.03 Å of the higher symmetry of space group Pnma."]}, "run_times": {"this_property": ["Our DFT code, r²SCAN relaxation in a fixed cell, 6 runs (20 atoms, 96 k-points): from 12 s (1 step) to 31 s (4 steps) on 16 vCPUs (AMD EPYC), summing to 2.1 min.", "Our DFT code, r²SCAN single point with band energies, 3 runs (20 atoms, 24 k-points, bands at 52 k-points): 13 to 15 s each on 16 vCPUs (AMD EPYC), summing to 42 s.", "Together these used 45 vCPU-minutes."]}}